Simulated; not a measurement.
{"formula": "Fr5BrF4", "space_group": "C2/m", "property": "spin–orbit splittings at the band edges", "method": {"name": "r²SCAN with spin–orbit coupling", "program": "dft", "known_error": "In our tests on 11 semiconductors with no atom heavier than tellurium, r²SCAN's split-off energies were typically 5% under the measured ones (in Carrier and Wei, arXiv:cond-mat/0403409), while its gaps are usually too narrow, and its spin splittings have had only one test against measurement (Sakano et al., arXiv:1205.3005)."}, "notes": ["The bands, and so the gap, were made self-consistent with spin–orbit coupling, with no atom moved.", "The crystal has an inversion, which with time reversal keeps every level twofold, so no band's spins are split.", "The remaining notes are on the crystal's structure and ground state.", "Nearly all the compounds of Fr from which the hull is built are copies of like elements' compounds, so a missing competing phase is likelier than usual.", "The gap of a halide in r²SCAN+rVV10 is typically 25 to 35% too narrow, by our tests."], "caution": "Some of these results are doubtful; see the notes after them.", "structure": {"cell": {"a": 14.487, "b": 4.409, "c": 11.524, "beta": 119.1}, "sites": [["Fr", "2a", 0, 0, 0], ["Fr", "4i", 0.2078, 0, 0.8291], ["Fr", "4i", 0.3835, 0, 0.6368], ["Br", "2c", 0, 0, 0.5], ["F", "4i", 0.1984, 0, 0.2675], ["F", "4i", 0.4108, 0, 0.1035]], "relaxed_in": "r²SCAN+rVV10", "starting_structure": "a guess, made by putting other elements into another crystal's structure, with its cell estimated from like compounds, by learned potentials and a fit to DFT's volumes"}, "values": {"r²SCAN_gap_without_the_coupling_eV": 4.52, "r²SCAN_gap_with_the_coupling_eV": 4.42, "valence_top_at": "Γ", "conduction_bottom_at": "Γ", "valence_spin_splitting_meV": 0, "valence_spin_splitting_coefficient_α_eV_Å": 0, "conduction_spin_splitting_meV": 0, "conduction_spin_splitting_coefficient_α_eV_Å": 0}, "ground_state": {"method": "r²SCAN+rVV10", "program": "dft", "energy_above_hull_meV_per_atom": 50, "magnetic_order": "none"}, "notes_on_the_results": {"notes": ["Without the coupling, the valence edge at Γ has three levels within 367 meV. With it, the second pair of levels there lies 308 meV lower than the first, and the third 634 meV lower. The closest fit to one threefold level has a split-off energy of 404 meV. That doesn't count as a value, since levels so far apart may be unrelated, and fit by chance.", "Without the coupling, the conduction edge isn't a threefold level that lies clear of the other bands, so it gets no split-off energy."]}, "run_times": {"this_property": ["r²SCAN single point, 2 runs (10 atoms): 27 s (30 k-points) and 71 s (120 k-points) on 4 vCPUs (Intel Xeon).", "r²SCAN single point with band energies (10 atoms, 30 k-points, bands at 73 k-points): 15 s on 16 vCPUs (Intel Xeon).", "r²SCAN single point with band energies (10 atoms, 30 k-points, bands at 5 k-points): 32 s on 4 vCPUs (Intel Xeon).", "r²SCAN+SOC single point with band energies (10 atoms, 30 k-points, with a search for the band edges over many further k-points): 2.3 min on 16 vCPUs (AMD EPYC).", "Together these used 49 vCPU-minutes."]}}